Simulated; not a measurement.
{"formula": "Cs2AgF8", "space_group": "C2/m", "property": "electric field gradients and quadrupole couplings", "method": {"name": "r²SCAN", "program": "dft", "known_error": "In our tests on 74 crystals, none a known magnet or with a U, 83 quadrupole couplings lay typically 10% from the measured ones, but small ones can be far off, and in four salts with nearly degenerate d orbitals Fe's Mössbauer splittings were mostly 1.6 to 3 times too large."}, "notes": ["The gradients are for atoms at rest. Vzz is the tensor's principal value of largest size. A coupling is the size of eQVzz/h, for the isotope's tabulated quadrupole moment Q (Stone, IAEA, INDC(NDS)-0833, 2021). A site's number counts its element's sites in the structure's order.", "The gradients are those of the magnetic state, whose order, uneven filling of the orbitals or slight distortion can give a site a gradient or an asymmetry that the structure's symmetry forbids. Where it makes a site's atoms differ, the largest is given. An NQR line leaves out the hyperfine field of that order, which would split it.", "The remaining notes are on the crystal's structure and ground state.", "Where the moments lie on non-metals, the gap in r²SCAN can be far narrower than a hybrid functional's.", "r²SCAN can choose the wrong magnetic order, or give one to a crystal that really has none."], "caution": "The crystal's structure or ground state is in some doubt; see the notes after the results.", "structure": {"cell": {"a": 10.777, "b": 7.439, "c": 5.625, "beta": 105.82}, "sites": [["Cs", "4i", 0.3195, 0, 0.7804], ["Ag", "2a", 0, 0, 0], ["F", "4i", 0.1699, 0, 0.2187], ["F", "4i", 0.4264, 0, 0.356], ["F", "8j", 0.0525, 0.1852, 0.8137]], "relaxed_in": "r²SCAN", "starting_structure": "a calculated one from the Alexandria database"}, "values": {"sites": {"Cs": {"Vzz_1e21_V_per_m2": -9.5, "asymmetry": 0.6, "Vzz_axis": "towards a neighbouring F", "isotope": "133Cs", "quadrupole_coupling_size_MHz": 0.788, "highest_NQR_line_MHz": 0.162}, "Ag": {"Vzz_1e21_V_per_m2": 1.98, "asymmetry": 0.25}, "F1": {"Vzz_1e21_V_per_m2": 27.8, "asymmetry": 0.01}, "F2": {"Vzz_1e21_V_per_m2": 24.2, "asymmetry": 0.1}, "F3": {"Vzz_1e21_V_per_m2": 28.5, "asymmetry": 0.02}}}, "ground_state": {"method": "r²SCAN", "program": "dft", "energy_above_hull_meV_per_atom": 47, "magnetic_order": "ferromagnetic", "kind_of_order_is_decided_in_this_method": false}, "notes_on_the_results": {"notes": ["The remaining notes are on the crystal's structure and ground state.", "Started from a learned potential's guess instead, DFT relaxes the crystal into another form, with space group I4/mmm and 18.69 Å³ per atom, which is 35 meV per atom lower.", "Another structure of this formula, one from Alexandria in space group C2/m too but with its atoms arranged differently, lies 35 meV per atom below the crystal.", "The magnetic order is undecided, since the lowest states are too close to rank with confidence.", "The gap depends on the order: in r²SCAN and on the same k-points, another state, with opposed spins and no net moment, has a gap that is 0.13 eV wider."]}, "run_times": {"this_property": ["r²SCAN single point with electric field gradients (11 atoms, 252 k-points, spin-polarised): 31 s on 16 vCPUs (Intel Xeon)."]}}